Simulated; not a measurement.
{"formula": "AuGeS", "space_group": "Pmn2_1", "property": "band gap", "method": {"name": "HSE06, without phonons or spin–orbit coupling, but for the values that name the coupling", "program": "dft", "known_error": "In our tests HSE06 closed several narrow gaps, of up to 0.3 eV, and an optical one of 0.75 eV. A zero can also be false where the real crystal has a lower symmetry."}, "notes": ["The calculation keeps the crystal's symmetry, so it could miss a gap that needs orbitals or charges to order, or atoms to pair."], "values": {"band_gap_eV": 0.0, "band_gap_with_spin_orbit_eV": 0.0}, "structure": {"cell": {"a": 3.937, "b": 5.08, "c": 6.068}, "sites": [["Au", "2a", 0, 0.236, 0], ["Ge", "2a", 0, 0.0608, 0.3904], ["S", "2a", 0, 0.4282, 0.6104]], "relaxed_in": "r²SCAN", "starting_structure": "a calculated one from the Alexandria database"}, "ground_state": {"method": "r²SCAN", "program": "dft", "energy_above_hull_meV_per_atom": 69, "band_gap_eV": 0.0, "band_gap_with_spin_orbit_eV": 0.0, "magnetic_order": "none"}, "notes_on_the_results": {"notes": ["When HSE06 is made self-consistent with spin–orbit coupling, there is still no gap."]}, "run_times": {"this_property": ["HSE06 single point with band energies (6 atoms, 180 k-points, bands at 10 k-points): 2.0 min on 16 vCPUs (AMD EPYC).", "r²SCAN+SOC single point with band energies (6 atoms, 240 k-points, with a search for the band edges over many further k-points): 30 s on 16 vCPUs (AMD EPYC).", "HSE06+SOC single point with band energies (6 atoms, 180 k-points, bands at 3 k-points): 10 min on 16 vCPUs (AMD EPYC).", "Together these used 3.3 vCPU-hours."]}}